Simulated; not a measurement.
{"series": "Permittivity and gap: rutile TiO₂ with n times 1 La for Ti and 1 P for Ti, in the lowest arrangement found, stress-free", "what_changes": "the share", "about": "These values are gathered from the members' own records, and the series may have further members that aren't given here. A pair of members is compared in the methods that have both. The methods disagree on it if two put it in opposite orders, each by more than any stated margin, and it's otherwise too close to tell if one is within that margin. Signs are counted likewise. A percentage is null where the mean size is within the margin. Agreement between methods doesn't show that they're right.", "quantities": [{"quantity": "1000 over the mean static permittivity", "methods_and_checks": [{"for": ["n = 0"], "about": "DFT in VASP at 0 K, in small ordered cells, from structures that the learned potential PET-MAD proposed. Each functional has its own relaxations. A ferroelectric cell's permittivity is that of one frozen domain. So a dopant or strain that makes it more polar can lower it here, and yet raise it at room temperature, by bringing the Curie point nearer. No such permittivity has a check against measurements. Of the checks against measurements that bear on such cells, r²SCAN+rVV10 passed 1 and missed 2, as the members' records say. Undoped rutile TiO₂ is much too soft here. Its permittivity in r²SCAN+rVV10 is about 270 along a and 440 along c, against a measured 90 and 167 at room temperature, and 115 and 251 at 4 K (Samara and Peercy). So it probably turns polar too readily with strain or dopants. In PBEsol even the stress-free crystal distorts, by its vibration at (½, ½, ¼), which the real one doesn't."}, {"for": ["n = 1 in 16 formula units, Ti₁₄LaPO₃₂", "n = 1 in 8 formula units, Ti₆LaPO₁₆"], "about": "DFT in VASP at 0 K, in small ordered cells, from structures that the learned potential PET-MAD proposed. Each functional has its own relaxations. A ferroelectric cell's permittivity is that of one frozen domain. So a dopant or strain that makes it more polar can lower it here, and yet raise it at room temperature, by bringing the Curie point nearer. No such permittivity has a check against measurements. Of the checks against measurements that bear on such cells, r²SCAN+rVV10 passed 1 and missed 3, as the members' records say. It missed the check of changes with doping and alloying. A doped cell is one arrangement in one shape of cell, either of which can decide the sign of a change. Undoped rutile TiO₂ is much too soft here. Its permittivity in r²SCAN+rVV10 is about 270 along a and 440 along c, against a measured 90 and 167 at room temperature, and 115 and 251 at 4 K (Samara and Peercy). So it probably turns polar too readily with strain or dopants. In PBEsol even the stress-free crystal distorts, by its vibration at (½, ½, ¼), which the real one doesn't."}], "members": [{"member": "n = 0", "note": "Its own record lists a doubt.", "r²SCAN+rVV10": 3.1, "PBEsol": 2.1, "LDA": 4.1}, {"member": "n = 1 in 16 formula units, Ti₁₄LaPO₃₂", "note": "By formal charges, its ions' shifts give a polarisation in µC/cm² of 34.5 in r²SCAN+rVV10, 36.8 in PBEsol and 32.1 in the LDA. Its own record lists a doubt.", "r²SCAN+rVV10": 12.6, "PBEsol": 12.7, "LDA": 12.4}, {"member": "n = 1 in 8 formula units, Ti₆LaPO₁₆", "note": "As the cell repeats, its added La and P atoms form endless rows of sites under 4.7 Å apart. By formal charges, its ions' shifts give a polarisation in µC/cm² of 49.6 in r²SCAN+rVV10, 49.5 in PBEsol and 49.6 in the LDA. Its own record lists a doubt.", "r²SCAN+rVV10": 40.8, "PBEsol": 40.2, "LDA": 43.2}], "agreement": {"margin": 0.5, "all methods": {"on_each_member's_sign": {"agree": 3, "disagree": 0}, "on_each_pair's_order": {"agree": 3, "disagree": 0}}, "PBEsol against r²SCAN+rVV10": {"on_each_member's_sign": {"agree": 3, "disagree": 0}, "on_each_pair's_order": {"agree": 3, "disagree": 0}, "mean_difference": -0.5, "mean_absolute_difference_as_percent_of_the_mean_size": 3.0, "mean_absolute_difference_in_changes_between_members_as_percent_of_their_mean_size": 2.9}, "LDA against r²SCAN+rVV10": {"on_each_member's_sign": {"agree": 3, "disagree": 0}, "on_each_pair's_order": {"agree": 3, "disagree": 0}, "mean_difference": 1.07, "mean_absolute_difference_as_percent_of_the_mean_size": 6.4, "mean_absolute_difference_in_changes_between_members_as_percent_of_their_mean_size": 6.9}}}, {"quantity": "the permittivity between fields of ±1 MV/cm along the most polarisable axis", "methods_and_checks": [{"for": ["n = 0"], "about": "DFT in VASP at 0 K, in small ordered cells, from structures that the learned potential PET-MAD proposed. Each functional has its own relaxations. Of the checks against measurements that bear on such cells, r²SCAN+rVV10 passed none and missed 1, as the members' records say."}, {"for": ["n = 1 in 16 formula units, Ti₁₄LaPO₃₂", "n = 1 in 8 formula units, Ti₆LaPO₁₆"], "about": "DFT in VASP at 0 K, in small ordered cells, from structures that the learned potential PET-MAD proposed. Each functional has its own relaxations. Of the checks against measurements that bear on such cells, r²SCAN+rVV10 passed none and missed 1, as the members' records say. A doped cell is one arrangement in one shape of cell, either of which can decide the sign of a change."}], "members": [{"member": "n = 0", "note": "Its own record lists a doubt.", "r²SCAN+rVV10": 304.0, "PBEsol": 415.0, "LDA": 272.0}, {"member": "n = 1 in 16 formula units, Ti₁₄LaPO₃₂", "note": "Its own record lists a doubt.", "r²SCAN+rVV10": 107.0, "PBEsol": 104.0, "LDA": 114.0}, {"member": "n = 1 in 8 formula units, Ti₆LaPO₁₆", "note": "As the cell repeats, its added La and P atoms form endless rows of sites under 4.7 Å apart. Its own record lists a doubt.", "r²SCAN+rVV10": 28.2, "PBEsol": 27.3, "LDA": 26.0}], "agreement": {"margin": 8.2, "all methods": {"on_each_member's_sign": {"agree": 3, "disagree": 0}, "on_each_pair's_order": {"agree": 3, "disagree": 0}}, "PBEsol against r²SCAN+rVV10": {"on_each_member's_sign": {"agree": 3, "disagree": 0}, "on_each_pair's_order": {"agree": 3, "disagree": 0}, "mean_difference": 35.7, "mean_absolute_difference_as_percent_of_the_mean_size": 26.2, "mean_absolute_difference_in_changes_between_members_as_percent_of_their_mean_size": 41.3}, "LDA against r²SCAN+rVV10": {"on_each_member's_sign": {"agree": 3, "disagree": 0}, "on_each_pair's_order": {"agree": 3, "disagree": 0}, "mean_difference": -9.07, "mean_absolute_difference_as_percent_of_the_mean_size": 9.4, "mean_absolute_difference_in_changes_between_members_as_percent_of_their_mean_size": 14.1}}}, {"quantity": "the gap, in eV", "methods_and_checks": [{"for": ["n = 0"], "about": "DFT in VASP at 0 K, in small ordered cells, from structures that the learned potential PET-MAD proposed. Each functional has its own relaxations, but for the hybrids and any G₀W₀, which are on the r²SCAN+rVV10 structures. Of the checks against measurements that bear on such cells, HSE06 passed 1 and missed none, as the members' records say."}, {"for": ["n = 1 in 16 formula units, Ti₁₄LaPO₃₂", "n = 1 in 8 formula units, Ti₆LaPO₁₆"], "about": "DFT in VASP at 0 K, in small ordered cells, from structures that the learned potential PET-MAD proposed. Each functional has its own relaxations, but for the hybrids and any G₀W₀, which are on the r²SCAN+rVV10 structures. Of the checks against measurements that bear on such cells, HSE06 passed 1 and missed none, as the members' records say. A doped cell is one arrangement in one shape of cell, either of which can decide the sign of a change."}], "members": [{"member": "n = 0", "note": "Its own record lists a doubt.", "r²SCAN+rVV10": 2.21, "PBEsol": 1.87, "LDA": 1.84, "HSE06": 3.4, "dielectric-dependent hybrid": 3.0, "G₀W₀": 3.56}, {"member": "n = 1 in 16 formula units, Ti₁₄LaPO₃₂", "note": "Its own record lists a doubt.", "r²SCAN+rVV10": 2.54, "PBEsol": 2.2, "LDA": 2.1, "HSE06": 3.72, "dielectric-dependent hybrid": 3.55}, {"member": "n = 1 in 8 formula units, Ti₆LaPO₁₆", "note": "As the cell repeats, its added La and P atoms form endless rows of sites under 4.7 Å apart. Its own record lists a doubt.", "r²SCAN+rVV10": 3.23, "PBEsol": 2.86, "LDA": 2.84, "HSE06": 4.44, "dielectric-dependent hybrid": 4.61}], "agreement": {"margin": 0.02, "all methods": {"on_each_member's_sign": {"agree": 3, "disagree": 0}, "on_each_pair's_order": {"agree": 3, "disagree": 0}}, "PBEsol against r²SCAN+rVV10": {"on_each_member's_sign": {"agree": 3, "disagree": 0}, "on_each_pair's_order": {"agree": 3, "disagree": 0}, "mean_difference": -0.35, "mean_absolute_difference_as_percent_of_the_mean_size": 13.2, "mean_absolute_difference_in_changes_between_members_as_percent_of_their_mean_size": 2.9}, "LDA against r²SCAN+rVV10": {"on_each_member's_sign": {"agree": 3, "disagree": 0}, "on_each_pair's_order": {"agree": 3, "disagree": 0}, "mean_difference": -0.4, "mean_absolute_difference_as_percent_of_the_mean_size": 15.0, "mean_absolute_difference_in_changes_between_members_as_percent_of_their_mean_size": 6.9}, "HSE06 against r²SCAN+rVV10": {"on_each_member's_sign": {"agree": 3, "disagree": 0}, "on_each_pair's_order": {"agree": 3, "disagree": 0}, "mean_difference": 1.19, "mean_absolute_difference_as_percent_of_the_mean_size": 44.9, "mean_absolute_difference_in_changes_between_members_as_percent_of_their_mean_size": 2.9}, "dielectric-dependent hybrid against r²SCAN+rVV10": {"on_each_member's_sign": {"agree": 3, "disagree": 0}, "on_each_pair's_order": {"agree": 3, "disagree": 0}, "mean_difference": 1.06, "mean_absolute_difference_as_percent_of_the_mean_size": 39.8, "mean_absolute_difference_in_changes_between_members_as_percent_of_their_mean_size": 57.8}}}]}